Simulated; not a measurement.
{"formula": "Cs2TlTiBr6", "space_group": "P-1", "property": "relaxed structure and formation energy", "method": {"name": "r²SCAN+U+rVV10 (U = 1.4 eV on Ti)", "program": "our DFT code", "known_error": "On oxides and halides with a U in our tests, it missed measured formation enthalpies by 0.03 eV per atom and volumes by 2% on average. Its competing phases and elements may have used any of our builds. Put on one zero, their energies agreed within 0.13 meV per atom in nine of ten, but about one magnetic run in fifty ended in another state."}, "notes": ["A learned potential took the relaxation's first steps, and DFT finished it. No distortion of lower symmetry was looked for, except any that an order of spins or orbitals brings, so the crystal may be unstable against one.", "The values with spin–orbit coupling rest on a further run, with no atom moved and the spins started along c. All the others leave it out. In our tests on six compounds, our DFT code and VASP differed by 0.01 eV per atom on average in the coupling's effect on the formation energy.", "The hull is built from a list of measured and predicted phases of these elements, in the same method. Most of those were relaxed by a learned potential and then loosely by DFT, which in a few left the potential's cell as it was.", "The energies of the metals with a U, and of O₂, F₂ and Cl₂, each have a shift that is fitted to measured formation enthalpies.", "A label such as Br1 counts that element's sites, in the structure's order.", "The formation energy is relative to bcc Cs, hcp Tl, Ti's fitted energy and solid Br₂.", "Our list of phases has no other structure of this formula, so none was compared.", "In our tests on five chlorides and bromides, the gap in r²SCAN with a U was up to 1.5 eV too narrow.", "r²SCAN+U+rVV10 can choose the wrong magnetic order, or give one to a crystal that really has none.", "A U can give moments to a compound with one d electron that really has none, as it does the metal SrVO₃, and VO₂, whose ions really pair.", "With a U, an order of the d orbitals can distort a crystal far more than it really does."], "caution": "Some of these results are doubtful; see the notes after them.", "values": {"formation_energy_eV_per_atom": -1.614, "energy_above_hull_meV_per_atom": 28, "band_gap_eV": 1.62, "gap_is_direct": false, "least_direct_gap_eV": 1.7, "density_g_per_cm3": 4.55, "volume_Å3_per_atom": 36.38, "magnetic_order": "ferromagnetic", "kind_of_order_is_decided_in_this_method": false, "net_moment_μB_per_formula_unit": 1.0, "formation_energy_with_spin_orbit_eV_per_atom": -1.595, "band_gap_with_spin_orbit_eV": 1.6, "dimensions_of_bonding": 3, "is_polar": false, "nearest_neighbours_Å": {"Ti–Br": 2.59, "Tl–Br": 3.14, "Cs–Br": 3.66}, "neighbours": {"Cs": "12 Br at 3.66 to 4.62 Å [distorted CsBr₁₂ cuboctahedron]", "Tl": "6 Br (2 at 3.14 and 4 at 3.15 Å) [TlBr₆ octahedron, angles 83 to 97°]", "Ti": "6 Br (4 at 2.59 and 2 at 2.61 Å) [TiBr₆ octahedron]", "Br1": "1 Ti at 2.59 Å, 1 Tl at 3.15 Å (Ti–Br–Tl 163°) and 4 Cs (3 at 3.69 to 4.00 and 1 at 4.52 Å)", "Br2": "1 Ti at 2.61 Å, 1 Tl at 3.14 Å (Ti–Br–Tl 161°) and 3 Cs (1 at 3.66, 1 at 3.89 and 1 at 3.96 Å)", "Br3": "1 Ti at 2.59 Å, 1 Tl at 3.15 Å (Ti–Br–Tl 162°) and 4 Cs at 3.69 to 4.48 Å"}, "lowest_mixture_of_other_formulas": [{"formula": "Cs3Ti2Br9", "space_group": "Cmc2_1", "share_of_atoms": 0.7, "formation_energy_eV_per_atom": -1.778, "structure_is_by_analogy": true}, {"formula": "TlBr", "space_group": "Pm-3m", "share_of_atoms": 0.2, "formation_energy_eV_per_atom": -0.954, "structure_is_from": "the Materials Project"}, {"formula": "CsBr", "space_group": "Pm-3m", "share_of_atoms": 0.1, "formation_energy_eV_per_atom": -2.06, "structure_is_from": "the Materials Project"}], "energy_above_that_mixture_meV_per_atom": 28}, "structure": {"cell": {"a": 7.775, "b": 7.833, "c": 7.921, "alpha": 63.24, "beta": 62.91, "gamma": 62.86}, "sites": [["Cs", "2i", 0.2475, 0.2527, 0.247], ["Tl", "1a", 0, 0, 0], ["Ti", "1h", 0.5, 0.5, 0.5], ["Br", "2i", 0.2235, 0.7215, 0.3241], ["Br", "2i", 0.2789, 0.6699, 0.7825], ["Br", "2i", 0.3259, 0.223, 0.7027]], "relaxed_in": "r²SCAN+U+rVV10 (U = 1.4 eV on Ti)", "before_relaxation": {"source": "a calculated one from the Alexandria database", "space_group": "Fm-3m", "cell": {"a": 11.595}, "sites": [["Cs", "8c", 0.25, 0.25, 0.25], ["Tl", "4a", 0, 0, 0], ["Ti", "4b", 0.5, 0.5, 0.5], ["Br", "24e", 0.2757, 0, 0]]}}, "notes_on_the_results": {"notes": ["Another state ties with parallel spins, which are shown by convention.", "The crystal's relaxation moved far from the starting structure.", "The crystal's relaxation began in space group Fm-3m with 10 atoms in the primitive cell, and didn't keep that symmetry.", "Through its 6 Br, Tl shares corners with 6 Ti. Through its 6 Br, Ti shares corners with 6 Tl. That count leaves out Cs.", "The magnetic order is undecided, since the lowest states are too close to rank with confidence. The spins lie 7.8 Å or more apart and hardly couple, so they would be paramagnetic at all but the lowest temperatures.", "The gap depends on the order: in r²SCAN+U+rVV10 and on the same k-points, another state, with opposed spins and no net moment, has a gap that is 0.11 eV wider.", "Occupations of the d shells' natural orbitals, out of 1 for each spin, with U = 1.4 eV on Ti: Ti, majority 0.99, 0.30, 0.26, 0.10 × 2 and minority 0.24, 0.23, 0.08 × 2, 0.06.", "The electrons with a U may settle in several states, and this is the lowest that a search found in this cell. The orbitals with a U have less symmetry than the starting structure, and the atoms were free to follow.", "The band gap is indirect, from the zone-boundary point k = (0, 0.5, 0.5) to the zone-boundary point k = (0, 0, 0.5). Both edges of the gap belong to the majority spin. The least direct gap within one spin lies at the zone-boundary point k = (0, 0, 0.5). Here k is in the reciprocal axes of the conventional cell."]}, "run_times": {"relaxation_and_ground_state": ["The learned potential PET-MAD, first guess at the structure, which DFT may not use (10 atoms): 16 s on 4 vCPUs (AMD EPYC).", "Our DFT code, r²SCAN+U+rVV10 single point (10 atoms, 3×3×3 k-mesh, spin-polarised): 53 s on 4 vCPUs (Intel Xeon).", "Our DFT code, r²SCAN+U+rVV10 search for the lowest filling of the orbitals, 3 runs (10 atoms, spin-polarised, light settings): from 34 s (8 k-points) to 7.6 min (2×2×2 k-mesh) on 4 vCPUs, summing to 9.9 min.", "Our DFT code, r²SCAN+U+rVV10 single point, 11 runs (10 atoms): from 7 s to 29 s (both of those: 3×3×3 k-mesh, spin-polarised) on 4 vCPUs, summing to 3.6 min.", "Our DFT code, r²SCAN+U+rVV10 single point, 11 runs (spin-polarised, light settings): from 8 s (10 atoms, 36 k-points) to 35 s (20 atoms, 12 k-points) on 16 vCPUs (Intel Xeon), summing to 2.9 min.", "Our DFT code, r²SCAN+U+rVV10 relaxation (10 atoms, 3×3×3 k-mesh, spin-polarised, 6 steps): 47 s on 4 vCPUs (Intel Xeon).", "Our DFT code, r²SCAN+U+rVV10 relaxation, 5 runs (spin-polarised): from 10 s (10 atoms, 3×3×3 k-mesh, 2 steps) to 76 s (20 atoms, 72 k-points, 2 steps) on 16 vCPUs (Intel Xeon), summing to 3.5 min.", "Our DFT code, r²SCAN+U+rVV10 single point with band energies, 4 runs (10 atoms, spin-polarised): from 11 s (3×3×3 k-mesh, bands at 14 k-points) to 47 s (144 k-points, bands at 125 k-points) on 16 vCPUs, summing to 1.7 min.", "Our DFT code, r²SCAN+U+rVV10+SOC single point with band energies (10 atoms, 3×3×3 k-mesh, bands at 14 k-points): 27 s on 16 vCPUs (Intel Xeon).", "Together these used 3.3 vCPU-hours."]}}